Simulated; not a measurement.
{"formula": "CeEuV2O8", "space_group": "I-4m2", "property": "relaxed structure and formation energy", "method": {"name": "r²SCAN", "program": "dft", "known_error": "On oxides and halides in our tests, it missed measured formation enthalpies by 0.07 eV per atom and volumes by 1% on average. Its competing phases and elements may have used any of our builds. Put on one zero, their energies agreed within 0.13 meV per atom in nine of ten, but about one magnetic run in fifty ended in another state."}, "notes": ["A learned potential took the relaxation's first steps, and DFT finished it. No distortion of lower symmetry was looked for, except any that an order of spins or orbitals brings, so the crystal may be unstable against one.", "The hull is built from a list of measured and predicted phases of these elements, in the same method. Most of those were relaxed by a learned potential and then loosely by DFT, which in a few left the potential's cell as it was.", "In our tests the cohesive energies of 22 transition metals missed by 0.4 eV per atom on average, and a compound carries its elements' errors in proportion.", "The states at the Fermi level are averaged over about 0.1 eV.", "A label such as V1 counts that element's sites, in the structure's order.", "Our list of phases has no other structure of this formula, so none was compared.", "r²SCAN leaves the 4f electron of trivalent Ce at the Fermi level, which can make an insulator a metal. A partly filled 4f shell has several states in r²SCAN, and a calculation can end in one that is up to 0.1 eV per atom above the lowest. r²SCAN can make the volume of a compound of divalent Eu 5% too small. It also binds trivalent Eu too weakly, by about 0.6 eV for each Eu atom beyond its usual error, in our test against measurement.", "r²SCAN can give a metal moments that are too large, or that the real one lacks, and can choose the wrong order.", "The moment on Ce is the spin alone, without the orbital moment, which opposes the spin and is usually larger."], "caution": "Some of these results are doubtful; see the notes after them.", "values": {"formation_energy_eV_per_atom": -3.161, "energy_above_hull_meV_per_atom": 0, "cohesive_energy_eV_per_atom": 6.35, "band_gap_eV": 0.0, "states_at_fermi_level_per_eV_per_atom": 0.89, "unenhanced_sommerfeld_coefficient_mJ_per_K2_per_mol_of_atoms": 2.09, "density_g_per_cm3": 5.04, "volume_Å3_per_atom": 14.32, "magnetic_order": "ferromagnetic", "kind_of_order_is_decided_in_this_method": false, "net_moment_μB_per_formula_unit": 7.0, "dimensions_of_bonding": 3, "is_polar": false, "nearest_neighbours_Å": {"V–O": 1.71, "Ce–O": 2.39, "Eu–O": 2.41}, "neighbours": {"Ce": "8 O (4 at 2.39 and 4 at 2.48 Å) [distorted CeO₈ triangular dodecahedron]", "Eu": "8 O (4 at 2.41 and 4 at 2.52 Å)", "V1": "4 O at 1.71 Å [VO₄ tetrahedron, angles 99 to 115°]", "V2": "4 O at 1.71 Å [VO₄ tetrahedron, angles 102 to 113°]", "O1": "1 V at 1.71 Å, 1 Eu at 2.41 Å and 1 Ce at 2.48 Å", "O2": "1 V at 1.71 Å, 1 Ce at 2.39 Å and 1 Eu at 2.52 Å"}, "shortest_distances_of_other_pairs_Å": {"Ce–V": 3.21, "Eu–V": 3.21, "Ce–Eu": 3.99, "V–V": 3.99}, "lowest_mixture_of_other_formulas": [{"formula": "EuVO4", "space_group": "I4_1/amd", "share_of_atoms": 0.5, "formation_energy_eV_per_atom": -2.981, "structure_is_from": "the Materials Project"}, {"formula": "CeVO4", "space_group": "I4_1/amd", "share_of_atoms": 0.5, "formation_energy_eV_per_atom": -3.251, "structure_is_from": "the Materials Project"}], "energy_above_that_mixture_meV_per_atom": -45}, "structure": {"cell": {"a": 7.315, "c": 6.425}, "sites": [["Ce", "2a", 0, 0, 0], ["Eu", "2c", 0, 0.5, 0.25], ["V", "2b", 0, 0, 0.5], ["V", "2d", 0, 0.5, 0.75], ["O", "8i", 0.1782, 0, 0.6721], ["O", "8i", 0.3178, 0, 0.0831]], "relaxed_in": "r²SCAN", "before_relaxation": {"source": "a calculated one, made by putting other elements into a structure from the Materials Project or the Crystallography Open Database and relaxing it with the learned potential PET-OMat", "space_group": "I-4m2", "cell": {"a": 7.392, "c": 6.51}, "sites": [["Ce", "2a", 0, 0, 0], ["Eu", "2c", 0, 0.5, 0.25], ["V", "2b", 0, 0, 0.5], ["V", "2d", 0, 0.5, 0.75], ["O", "8i", 0.1782, 0, 0.6755], ["O", "8i", 0.315, 0, 0.0831]]}}, "notes_on_the_results": {"notes": ["Through its 8 O, Ce shares edges with 4 Eu and 2 V, and corners with 4 V. Through its 8 O, Eu shares edges with 4 Ce and 2 V, and corners with 4 V. Through its 4 O, V1 shares edges with 2 Ce, and corners with 4 Eu. Through its 4 O, V2 shares edges with 2 Eu, and corners with 4 Ce.", "The formation energy is relative to fcc Ce, distorted bcc Eu (antiferromagnetic in r²SCAN), bcc V and O₂ molecules.", "By an estimate, a mixture with Ce₃EuV₄O₁₆ (structure by analogy, space group P-4m2), which is not calculated here, lies about 16 meV per atom below the lowest calculated mixture of competing phases. Such an estimate is often off by about 5 meV per atom. The estimate rests on a stored DFT result in the DFT code's r²SCAN.", "The relaxed crystal is itself among the listed phases, one built by analogy with a form of CaCeV₂O₈.", "Its Eu has a moment of about 6 μB, which marks it as trivalent, or nearly so. The real trivalent ion has no moment in its ground state, since its orbital moment, which is left out here, cancels its spin. r²SCAN also puts its one empty majority-spin 4f level at or just above the Fermi level, which closes any real gap or makes it far too narrow.", "The magnetic order is undecided, since the lowest states are too close to rank with confidence.", "Its Fermi level lies less than 0.1 eV above a gap of about 0.5 eV, with 1 electron between them for every 12 atoms, and less than 0.1 eV below a gap of about 0.7 eV, with 1 hole between them for every 12 atoms. r²SCAN puts europium's filled 4f states too high, which often closes a gap, and then makes its magnetic order unreliable. In that functional the crystal's electrons nearly fill whole bands, so the real one may well be a semiconductor."]}, "run_times": {"relaxation_and_ground_state": ["r²SCAN single point, 13 runs (12 atoms, spin-polarised): from 51 s (4×4×4 k-mesh, light settings) to 4.7 min (5×5×5 k-mesh, light settings) on 4 vCPUs (Intel Xeon), summing to 41 min.", "r²SCAN single point, 6 runs (spin-polarised): from 1.8 min (12 atoms, 8×8×8 k-mesh) to 11 min (24 atoms, 64 k-points, light settings) on 16 vCPUs, summing to 34 min.", "r²SCAN relaxation, 4 runs (12 atoms, spin-polarised): from 97 s (8×8×8 k-mesh, 2 steps) to 9.7 min (6×6×6 k-mesh, 13 steps) on 16 vCPUs, summing to 15 min.", "r²SCAN single point, with its SCF unconverged, 2 runs (24 atoms, 48 k-points, spin-polarised, light settings): 11 min each on 4 vCPUs (Intel Xeon).", "r²SCAN single point, 8 runs (spin-polarised): from 12 s (24 atoms, 48 k-points, light settings) to 88 s (12 atoms, 8×8×8 k-mesh) on 16 vCPUs, summing to 4.7 min.", "r²SCAN single point, 2 runs (12 atoms, 4×4×4 k-mesh, spin-polarised, light settings): 33 to 41 s each on 4 vCPUs (Intel Xeon).", "r²SCAN relaxation, 3 runs (24 atoms, spin-polarised): from 37 s (108 k-points, 5 steps) to 3.9 min (256 k-points, 5 steps) on 16 vCPUs, summing to 6.9 min.", "r²SCAN relaxation, with its SCF unconverged (12 atoms, 6×6×6 k-mesh, spin-polarised): 76 s on 16 vCPUs (AMD EPYC).", "r²SCAN single point with band energies, 2 runs (12 atoms, 8×8×8 k-mesh, spin-polarised): 89 s (bands at 56 k-points) and 1.7 min (bands at 374 k-points) on 16 vCPUs (Intel Xeon).", "Together these used 22 vCPU-hours."]}}